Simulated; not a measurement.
{"formula": "Sr3Ga2Al3", "space_group": "P6_3/mmc", "property": "orbital make-up of the electronic states", "method": {"name": "r²SCAN, with Löwdin's projections of the states", "program": "our DFT code", "known_error": "In our tests on 61 crystals, our DFT code and VASP agreed within 0.05 eV on a centre and 1 point on a share nine times in ten, but another choice of orbitals often changes a share by 10 to 60% of itself, and typically moves a centre by 0.1 eV, or by 0.3 for an early metal's d and 0.7 for a metal's p."}, "notes": ["Our DFT code projects the states on free atoms' orbitals, made orthogonal by Löwdin's method, and our own script averages over energy, so counts and shares are approximate.", "A shell's centre is the mean energy of the middle 80% of its filled states, over all its element's atoms, and its marks are the means around their 10% and 90% points. Its count includes its share of the bonds, so a formally empty shell has one too.", "Energies are from the Fermi level, and states are counted down to −17 eV. A shell may have gaps between its marks, so its centre is a mean and needn't be a level. Weight in a distant band can pull a mark far out, and the centre too.", "Densities of states are of both spins, and are converged to about 5%, except beside narrow peaks and in dips. Those at the Fermi level are averaged over about 0.1 eV, so beside a steep edge they take in its tail.", "The rest of the states lies in shells that aren't named, such as most elements' outer s, or in no orbital, as between the atoms. Most metals' empty p shells aren't projected on, so their neighbours' counts and shares take in part of that weight.", "The empty d shell of Sr is projected on for the shares, and not for the counts.", "The d shell of Sr is wide enough to take in part of the neighbours' states, so its weight at the Fermi level can be too high."], "values": {"filled_shells": {"Ga 4s": {"electrons_per_atom": 1.4, "centre_eV": -5.72, "lower_mark_eV": -8.5, "upper_mark_eV": -2.6}, "Ga 4p": {"electrons_per_atom": 2.9, "centre_eV": -1.8, "lower_mark_eV": -4.5, "upper_mark_eV": -0.4}, "Al 3p": {"electrons_per_atom": 2.4, "centre_eV": -2.76, "lower_mark_eV": -6.9, "upper_mark_eV": -0.5}}, "states_at_the_fermi_level_per_eV_per_atom": 0.38, "mean_states_per_eV_per_atom_in_ranges_from_the_fermi_level": {"−1.5 to 0 eV": 0.58, "−0.3 to 0 eV": 0.43, "0 to 0.3 eV": 0.28, "0 to 1.5 eV": 0.39}, "shares_at_the_fermi_level_percent": {"Sr 4d": 35, "Ga 4p": 30, "Al 3p": 26, "Ga 4s": 2, "the rest": 7}, "states_at_the_fermi_level_per_eV_per_atom_of_its_element": {"Sr 4d": 0.36, "Ga 4s": 0.029, "Ga 4p": 0.45, "Al 3p": 0.27}}, "structure": {"cell": {"a": 5.719, "c": 14.356}, "sites": [["Sr", "2a", 0, 0, 0], ["Sr", "4f", "1/3", "2/3", 0.1219], ["Ga", "4f", "1/3", "2/3", 0.6045], ["Al", "6h", 0.8371, 0.6742, 0.25]], "relaxed_in": "r²SCAN", "starting_structure": "a calculated one, made by putting other elements into a structure from the Materials Project or the Crystallography Open Database and relaxing it with the learned potential PET-OMat"}, "ground_state": {"method": "r²SCAN", "program": "our DFT code", "energy_above_hull_meV_per_atom": 0, "magnetic_order": "none"}, "notes_on_the_results": {"notes": ["Within 1.5 eV of the Fermi level the density of states, per eV and atom and averaged over about 0.1 eV, is highest (0.76) at −0.90 eV. It stays above half of that from −1.58 to −0.68 eV, which reaches beyond those 1.5 eV. Within 1.5 eV of the Fermi level it is lowest (0.24) at +0.45 eV."]}, "run_times": {"this_property": ["Our DFT code, r²SCAN single point with density of states, 2 runs (16 atoms, 147 k-points, 845-point k-mesh for the density of states): 22 s each on 16 vCPUs (AMD EPYC).", "Of these, the runs added for the analysis of the shells (methods run: r²SCAN) used 5.9 vCPU-minutes.", "Of these, the runs added for the analysis of the Fermi level (methods run: r²SCAN) used 5.9 vCPU-minutes.", "A calculation may also rest on runs that weren't added for it."]}}